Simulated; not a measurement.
{"formula": "PbF2", "space_group": "Fm-3m", "property": "relaxed structure and ground state", "method": {"name": "LDA", "program": "dft", "in_general": "The crystal is relaxed with density functional theory in a plane-wave PAW code, using LDA, the local density approximation, with spin. DFT starts from a learned potential's guess (PET-MAD or PET-OMat) where that lies near the starting structure, and from the starting structure too where the guess goes far. A few collinear magnetic orders are tried wherever a moment survives, and the relaxation keeps the starting symmetry unless such an order lowers it. All this is at 0 K, for perfectly ordered crystals, without zero-point energy, spin–orbit coupling, a Hubbard U or long-range dispersion forces.", "caveats": ["Spin–orbit coupling, which is left out, may narrow this gap. In our tests on 186 insulators with lead, pooled over methods from PBE and r²SCAN to hybrids and G₀W₀, it took 0.3 eV off the gap in the median, and up to 1.4.", "Its PAW files were made for PBE, and in tests two programs' LDA formation energies typically differed by 0.01 eV per atom, and by 0.02 in oxides."]}, "structure": {"cell": {"a": 5.812}, "sites": [["Pb", "4a", 0, 0, 0], ["F", "8c", 0.25, 0.25, 0.25]], "relaxed_in": "LDA", "starting_structure": "a measured one from the Crystallography Open Database", "before_relaxation": {"space_group": "Fm-3m", "cell": {"a": 5.94}, "sites": [["Pb", "4a", 0, 0, 0], ["F", "8c", 0.25, 0.25, 0.25]]}}, "values": {"volume_Å3_per_atom": 16.36, "density_g_per_cm3": 8.3, "formation_energy_eV_per_atom": -2.506, "band_gap_eV": 4.25, "least_direct_gap_eV": 4.41, "magnetic_order": "none"}, "measured": ["Measured at an unlisted temperature: a = 5.940 Å (Achary and Tyagi, Powder Diffraction, 2005; COD 9014557). The relaxed volume is 6.3% smaller."], "notes_on_the_results": {"notes": ["Relaxed PbF₂: space group Fm-3m, 3 atoms in the primitive cell, 16.36 Å³ per atom, 8.30 g/cm³", "Neighbours: Pb has 8 F at 2.52 Å [PbF₈ cube]. F has 4 Pb at 2.52 Å.", "Formation energy: −2.506 eV per atom, from fcc Pb (space group Fm-3m) and F₂ molecules.", "Magnetism: no moments survive from a start with parallel spins.", "Band gap (LDA): 4.25 eV, indirect, from W to X. The least direct gap is 4.41 eV, at X. Spin–orbit coupling, which is left out, may narrow this gap. In our tests on 186 insulators with lead, pooled over methods from PBE and r²SCAN to hybrids and G₀W₀, it took 0.3 eV off the gap in the median, and up to 1.4."]}, "run_times": {"this_calculation": ["LDA single point (3 atoms, 6×6×6 k-mesh, spin-polarised): 1 s on 4 vCPUs (Intel Xeon).", "LDA relaxation, 2 runs (3 atoms): 2 s (9×9×9 k-mesh, 2 steps) and 3 s (6×6×6 k-mesh, 5 steps) on 4 vCPUs (Intel Xeon).", "LDA single point with band energies, 2 runs (3 atoms, 6×6×6 k-mesh): 1 s (bands at 47 k-points) and 1 s (bands at 9 k-points) on 4 vCPUs (Intel Xeon).", "Together these used 32 vCPU-seconds."]}}